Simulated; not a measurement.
{"formula": "C6PF15", "space_group": "R-3", "property": "relaxed structure and formation energy", "method": {"name": "r²SCAN+rVV10", "program": "dft", "known_error": "On crystals of molecules or chains in our tests, it missed measured formation enthalpies by 0.07 eV per atom and volumes by 3% on average; but in 131 F-rich crystals, r²SCAN+rVV10, mostly without a U, made every volume smaller than the measured one, by 6% on average. Its competing phases and elements may have used any of our builds. Put on one zero, their energies agreed within 0.13 meV per atom in nine of ten, but about one magnetic run in fifty ended in another state."}, "notes": ["The hull is built from a list of measured and predicted phases of these elements, in the same method. Most of those were relaxed by a learned potential and then loosely by DFT, which in a few left the potential's cell as it was.", "The cohesive energy is relative to free atoms, and not to free molecules.", "A label such as C1 counts that element's sites, in the structure's order.", "Our list of phases has no other structure of this formula, so none was compared.", "In a crystal of molecules, the gap in r²SCAN+rVV10 was typically 35 to 45% narrower than by G₀W₀ in our tests."], "values": {"formation_energy_eV_per_atom": -1.567, "energy_above_hull_meV_per_atom": 361, "cohesive_energy_eV_per_atom": 4.44, "band_gap_eV": 5.22, "gap_is_direct": true, "least_direct_gap_eV": 5.22, "density_g_per_cm3": 2.44, "volume_Å3_per_atom": 11.98, "magnetic_order": "none", "dimensions_of_bonding": 0, "is_polar": false, "nearest_neighbours_Å": {"C–F": 1.33, "C–P": 1.91}, "neighbours": {"C1": "2 F at 1.35 Å (108° apart), 1 C at 1.55 Å and 1 P at 1.91 Å", "C2": "3 F (2 at 1.33 and 1 at 1.34 Å) and 1 C at 1.55 Å", "P": "3 C at 1.91 Å", "F1, F2, F3, F4 and F5": "1 C at 1.33 to 1.35 Å"}, "lowest_mixture_of_other_formulas": [{"formula": "CF4", "space_group": "C2/c", "share_of_atoms": 0.568, "formation_energy_eV_per_atom": -2.036, "structure_is_from": "the Materials Project"}, {"formula": "PF5", "space_group": "P6_3/mmc", "share_of_atoms": 0.273, "formation_energy_eV_per_atom": -2.827, "structure_is_from": "the Materials Project"}, {"formula": "C", "share_of_atoms": 0.159}], "energy_above_that_mixture_meV_per_atom": 361}, "measured": ["Measured at 100 K: a = 13.459 Å and c = 10.811 Å (Hayes et al., Dalton Transactions, 2010; COD 7025494). The relaxed volume is 6.8% smaller. In the measured cell, the relaxed fractional coordinates put every atom within 0.17 Å of its measured place.", "Measured: volume 12.85 Å³/atom (100 K, diffraction)."], "structure": {"cell": {"a": 13.198, "c": 10.484}, "sites": [["C", "18f", 0.0057, 0.1299, 0.2267], ["C", "18f", 0.0547, 0.8175, 0.6919], ["P", "6c", 0, 0, 0.3146], ["F", "18f", 0.0025, 0.2212, 0.4185], ["F", "18f", 0.0087, 0.6136, 0.4198], ["F", "18f", 0.0433, 0.8955, 0.8901], ["F", "18f", 0.0658, 0.5014, 0.3336], ["F", "18f", 0.097, 0.8814, 0.2138]], "relaxed_in": "r²SCAN+rVV10", "before_relaxation": {"source": "a measured one from the Crystallography Open Database", "space_group": "R-3", "cell": {"a": 13.459, "c": 10.811}, "sites": [["C", "18f", 0.0095, 0.1292, 0.2276], ["C", "18f", 0.0456, 0.815, 0.6945], ["P", "6c", 0, 0, 0.3116], ["F", "18f", 0.0094, 0.22, 0.4128], ["F", "18f", 0.0196, 0.6273, 0.4196], ["F", "18f", 0.0384, 0.8939, 0.8858], ["F", "18f", 0.0676, 0.5115, 0.3377], ["F", "18f", 0.0887, 0.8787, 0.2154]]}}, "notes_on_the_results": {"notes": ["DFT reaches this structure both by itself and after a learned potential has taken the relaxation's first steps. No distortion of lower symmetry was looked for, except any that an order of spins or orbitals brings, so the crystal may be unstable against one.", "Its volume ends 7% smaller than in the measured structure from which it began. The calculation leaves out thermal and zero-point expansion.", "The strongest bonds, judged by their lengths, form separate C₆PF₁₅ groups, and the shortest contact between those is F–F at 2.78 Å.", "The formation energy is relative to graphite, black P (measured enthalpies usually start from red P or else from white P, which lies higher) and F₂ molecules.", "The relaxed crystal is itself among the listed phases, and the Materials Project or the COD lists a sample in its space group.", "No moments survive from a start with parallel spins.", "The band gap is direct, at the zone-boundary point k = (0.5, 0.5, 0). The valence bands are as high at a point near k = (0, 0, 0.84), to within 0.01 eV. The conduction bands are as low at the zone-boundary point k = (0.5, 0, 0.5), to within 0.01 eV. Here k is in the reciprocal axes of the conventional cell."]}, "run_times": {"relaxation_and_ground_state": ["The learned potential PET-MAD, first guess at the structure, which DFT may not use (44 atoms): 29 s on 4 vCPUs (AMD EPYC).", "r²SCAN+rVV10 single point, 2 runs (44 atoms, 3×3×3 k-mesh, spin-polarised): 15 s each on 16 vCPUs (Intel Xeon).", "r²SCAN+rVV10 relaxation, 4 runs (44 atoms): from 16 s (3×3×3 k-mesh, 3 steps) to 21 s (3×3×3 k-mesh, 9 steps) on 16 vCPUs (Intel Xeon), summing to 74 s.", "r²SCAN+rVV10 single point with band energies, 2 runs (44 atoms, 3×3×3 k-mesh): 29 s (bands at 65 k-points) and 51 s (bands at 39 k-points) on 16 vCPUs (Intel Xeon).", "Together these used 51 vCPU-minutes."]}}